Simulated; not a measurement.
{"formula": "RbLiU2S5", "space_group": "I4/mcm", "property": "lattice thermal conductivity", "of": {"temperature_K": 600}, "method": {"name": "the phonons' Boltzmann equation with three-phonon, four-phonon and isotope scattering but none by spins, and wave-like tunnelling between branches, on forces from r²SCAN", "program": "The DFT code, phono3py 4.13 and FourPhonon 1.3, with our own scripts for the force constants", "known_error": "In our tests near 300 K, some in PBEsol, crystals that were too anharmonic for this method or had imaginary modes came out at 0.3 to 4 times the measured value."}, "notes": ["The crystal is taken as perfectly ordered, and any mixing of its elements on one kind of site, as in a solid solution, would usually lower the conductivity, and greatly if their masses differ widely.", "An element's sites are numbered in the order in which the structure lists them.", "Wavevectors q are in the reciprocal axes of the conventional cell.", "The vibrations are calculated without spin–orbit coupling, which can shift them with such heavy atoms.", "The remaining notes are on the crystal's structure and ground state.", "A partly filled 5f shell has several states in r²SCAN, and a calculation can end in one that is up to 0.1 eV per atom above the lowest, with another gap and another ranking of the magnetic orders.", "The ground state's moments on uranium are the spins alone, without the orbital moments that spin–orbit coupling brings. The real moments on uranium, and their order, may be quite different, or they may vanish.", "r²SCAN puts the filled 5f levels of uranium too high and the empty ones too low, so the real gap may be much wider than r²SCAN's.", "With spin–orbit coupling a gap in r²SCAN is usually too narrow, so it needn't be nearer the real one than the gap without.", "r²SCAN can choose the wrong magnetic order, or give one to a crystal that really has none."], "caution": "Some of these results are doubtful; see the notes after them.", "values": {"conductivity_W_per_m_K": null}, "structure": {"cell": {"a": 7.691, "c": 14.122}, "sites": [["Rb", "4a", 0, 0, 0.25], ["Li", "4b", 0, 0.5, 0.25], ["U", "8h", 0.1644, 0.6644, 0], ["S", "4c", 0, 0, 0], ["S", "16l", 0.1429, 0.6429, 0.3794]], "relaxed_in": "r²SCAN", "starting_structure": "a calculated one from the Alexandria database"}, "ground_state": {"method": "r²SCAN", "program": "dft", "energy_above_hull_meV_per_atom": 8, "magnetic_order": "antiferromagnetic"}, "notes_on_the_results": {"notes": ["The conductivity isn't settled, since at 600 K the calculated widths of its phonons are on average 8.1% of their frequencies, and we trust this perturbation theory only up to 8%. The fitted force constants give no imaginary phonon.", "The solution itself came to 0.99 W/(m K), as a mean over directions. That and the figures below may be far off, and count as no values. In our tests, crystals that were too anharmonic mostly came out at 0.4 to 0.9 times their measured conductivities, but CuI at 4 times. The force constants were fitted to the forces in 34 randomly displaced supercells, with Born charges found by perturbation theory with PBEsol+U, on the crystal as relaxed in that, with a U of 4 eV on uranium.", "By direction, the solution came to 1.13 W/(m K) in the plane of a and b, and 0.71 along c.", "The forces are those of the antiferromagnetic state that was calculated, at 0 K. Its spins then have less symmetry than the crystal, so the fit averages the force constants over their domains, and misses the harmonic forces by 0.4%. Heat that the spins carry is left out, and so is their scattering of phonons. That scattering would lower the lattice's part, above all where the spins are disordered. In our test at 300 K, MnF₂, MnO and MnTe, and NiO and Fe₂O₃ with a U, came out at 0.7 to 1.4 times their measured conductivities, but Cr₂O₃ at 3.4 times.", "The heat capacity is 1.75 MJ/(m³ K). In displacements as large as classical thermal motion's, the cubic forces are 24% of the harmonic ones. The strongest bonds set that figure, which says little of a loosely held atom. Over all the modes, most of which carry little heat, the phonons' widths are on average 8.1% of their frequencies. Four-phonon collisions make 16% of the scattering of those that carry the heat.", "Half of the heat is carried by phonons below 37 cm⁻¹, and nine tenths below 143, in a spectrum that reaches 472 and whose widest gap runs from 358 to 425. Half is carried by free paths of over 12 nm, in modes that hold 0.73% of the heat capacity. Half is carried by phonons that are faster than 2.0 km/s, and half by those that live longer than 6.2 ps. These medians follow whichever modes still carry the heat, so more scattering can raise them.", "By frequency, in steps of 50 cm⁻¹ from zero, the shares of the heat are 68, 15, 7, 3, 1 and 3%, with 3% above 300. By branch, counted from the lowest at each wavevector, the first 6 carry 21, 25, 23, 4, 4 and 1%, and the other 48 together 23%.", "These are the 8 modes with the largest shares of the heat on this mesh of 490 wavevectors, each with its number of equivalent wavevectors, its frequency, speed and lifetime, and their joint share: branch 3 at q = (1/7, 0, 1/5), ×8, 29 cm⁻¹, 3.6 km/s, 11 ps, 4.6%; branch 1 at q = (1/7, 0, 1/5), ×8, 18 cm⁻¹, 2.3 km/s, 23 ps, 4.2%; branch 3 at q = (1/7, 0, 0), ×4, 26 cm⁻¹, 4.0 km/s, 12 ps, 4.1%; branch 3 at q = (1/7, 1/7, 1/5), ×8, 41 cm⁻¹, 4.0 km/s, 7.7 ps, 3.8%; branch 3 at q = (0, 0, 1/5), ×2, 17 cm⁻¹, 3.5 km/s, 39 ps, 3.5%; branch 2 at q = (1/7, 0, 1/5), ×8, 19 cm⁻¹, 2.5 km/s, 18 ps, 3.5%; branch 2 at q = (1/7, 0, 0), ×4, 17 cm⁻¹, 2.6 km/s, 24 ps, 3.5%; branch 3 at q = (1/7, 1/7, 0), ×4, 40 cm⁻¹, 4.2 km/s, 7.8 ps, 2.4%. The modes nearest Γ also stand for the longer waves that the mesh misses, so their shares, and those of the lowest frequencies, depend on the mesh. The four-phonon rates are sampled at random, so the lifetime and share of a mode that is scattered mostly that way can be far off.", "It would be 16% higher without four-phonon scattering, the same with one isotope of each element, and the same by relaxation times. Tunnelling between modes gives 22% of it, or 0.22 W/(m K), which is left out of the shares of the heat above. Our own correction for the longest sound waves, which phono3py's mesh samples poorly, gives 11% of the conductivity. In grains of 100 nm, whose walls scatter every phonon, it is 0.85 W/(m K), or 86% as much. That includes 0.22 W/(m K) of tunnelling, which was calculated again with the walls' scattering added to the modes' widths. Of the heat in those grains, tunnelling aside, half is carried below 41 cm⁻¹ and nine tenths below 185, and the lowest three branches carry 62%. With tunnelling, the conductivity within such a grain is 0.98 W/(m K) along a, 0.98 along b and 0.58 along c. Tunnelling isn't calculated again for the mean values without four-phonon scattering and with one isotope of each element, but is held at 0.22 W/(m K).", "By the fitted force constants, the lowest optical mode at Γ is 49 cm⁻¹, moving the atoms mostly perpendicular to c, with 99% of its kinetic energy on U; and the lowest mode of the waves that double the cell, at the zone-boundary point q = (0, 0, 1), is 30 cm⁻¹, moving the atoms mostly perpendicular to c, with 81% of its kinetic energy on U and 17% on S (14% on S2). Under 40 cm⁻¹ the fit can be off by tens of cm⁻¹, and can hide a weak instability. A mode can be low because its atoms are heavy, so these shares needn't show which atom is held most loosely.", "At 600 K its phonons are strongly damped. Heat then also shifts their frequencies, which is left out, and can change the value by a third or more.", "Its stability wasn't tested further by a spectrum from frozen waves.", "The remaining notes are on the crystal's structure and ground state.", "The ground state's band edges weren't searched for again with spin–orbit coupling, so its gap with that may be too wide."]}, "run_times": {"this_property": ["Drawing of randomly displaced supercells: 2 s on 4 vCPUs (Intel Xeon).", "r²SCAN single point, 38 runs (spin-polarised): from 76 s (108 atoms, 4 k-points) to 31 min (180 atoms, 2×2×2 k-mesh) on 16 vCPUs, summing to 3.4 h.", "PBEsol+U single point, 4 runs (36 atoms, spin-polarised): from 35 s (18 k-points) to 1.9 min (64 k-points) on 16 vCPUs (Intel Xeon), summing to 5.3 min.", "PBEsol+U search for the lowest filling of the orbitals (36 atoms, 3 k-points, spin-polarised, light settings): 12 min on 4 vCPUs (Intel Xeon).", "PBEsol+U relaxation (36 atoms, 24 k-points, spin-polarised, 7 steps): 3.4 min on 16 vCPUs (Intel Xeon).", "PBEsol+U single point with band energies, 2 runs (36 atoms, 63 k-points, spin-polarised): 97 s (bands at 5 k-points) and 2.0 min (bands at 73 k-points) on 16 vCPUs.", "PBEsol+U DFPT permittivity and Born charges with their ground state (36 atoms, 30 k-points, 256-point k-mesh for the field's response in a reduced basis, spin-polarised): 28 min on 32 vCPUs (Intel Xeon).", "phono3py and FourPhonon, phonon Boltzmann transport with three-phonon scattering and randomly sampled four-phonon processes, after a fit of force constants to given forces (18 atoms, 490 three-phonon q-points): 3.4 min on 16 vCPUs (AMD EPYC).", "Together these used 75 vCPU-hours."]}}